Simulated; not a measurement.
{"formula": "NaCaSiO3(OH)", "space_group": "P2_1", "property": "Seebeck coefficient against doping and temperature", "of": {"carriers": "holes"}, "method": {"name": "Boltzmann equation at a constant relaxation time, on HSE06's bands with spin–orbit coupling, as our own script fitted them to its levels and r²SCAN's", "program": "The DFT code and BoltzTraP2 26.3.1", "known_error": "In our only tests with gaps over 1 eV in r²SCAN, on three oxides and TiCoSb, whose gaps reach 2.2 eV, it fell short of all 14 measured coefficients, typically by a third."}, "notes": ["BoltzTraP2 interpolated the bands from 178 k-points that symmetry leaves distinct, and misses further points near the edges by about 1 meV.", "Each mass is that of one parabolic band with as many holes and the same conductivity or Seebeck coefficient.", "The values without an axis are for grains of all orientations side by side. In so low a symmetry the axes are the conductivity's principal ones, which are found anew at each doping and temperature.", "While one sign of carrier conducts, the coefficient depends on how the relaxation time changes with energy, and not on its length. The second set of values has scattering in proportion to the density of states, which in doped crystals missed measurements by more, nearly always falling short, and sometimes had the wrong sign.", "Doping only moves the Fermi level in the static crystal's bands, which is crude at 10²¹ per cm³. Phonon drag and polarons are left out, and whether the crystal can be so doped or so heated isn't calculated.", "The remaining notes are on the crystal's structure and ground state.", "The gap in r²SCAN is typically 20 to 30% too narrow, by our tests."], "caution": "Some of these results are doubtful; see the notes after them.", "values": {"net_doping_per_cm3": [1e+18, 1e+19, 1e+20, 1e+21], "seebeck_coefficient_microvolt_per_K": {"300 K": [754, 556, 358, 167], "600 K": [815, 617, 419, 221], "900 K": [843, 645, 446, 247]}, "seebeck_coefficient_with_scattering_by_density_of_states_microvolt_per_K": {"300 K": [707, 509, 312, 120], "600 K": [772, 574, 376, 179], "900 K": [814, 615, 417, 219]}, "seebeck_coefficient_by_axis_microvolt_per_K": {"best conducting": {"300 K": [760, 562, 364, 171], "600 K": [816, 618, 419, 220], "900 K": [839, 640, 442, 242]}, "second": {"300 K": [737, 539, 341, 148], "600 K": [795, 596, 398, 200], "900 K": [824, 626, 427, 228]}, "third": {"300 K": [779, 581, 384, 196], "600 K": [852, 653, 455, 257], "900 K": [884, 685, 487, 288]}}, "conductivity_over_relaxation_time_1e18_per_ohm_m_s": {"300 K": [0.0049, 0.049, 0.49, 4.9], "600 K": [0.0039, 0.039, 0.39, 3.7], "900 K": [0.0029, 0.029, 0.29, 2.7]}, "conductivity_over_relaxation_time_by_axis_1e18_per_ohm_m_s": {"best conducting": {"300 K": [0.0079, 0.079, 0.79, 8.1], "600 K": [0.0064, 0.064, 0.64, 6.1], "900 K": [0.0047, 0.047, 0.47, 4.5]}, "second": {"300 K": [0.0051, 0.051, 0.51, 4.8], "600 K": [0.0035, 0.035, 0.34, 3.1], "900 K": [0.0023, 0.023, 0.23, 2.2]}, "third": {"300 K": [0.0018, 0.018, 0.18, 1.9], "600 K": [0.0018, 0.018, 0.18, 1.8], "900 K": [0.0016, 0.016, 0.16, 1.6]}}, "fermi_level_below_the_valence_band_top_eV": {"300 K": [-0.16, -0.1, -0.04, 0.03], "600 K": [-0.39, -0.27, -0.15, -0.02], "900 K": [-0.63, -0.45, -0.27, -0.08]}, "conductivity_mass_in_electron_masses": {"300 K": [5.7, 5.7, 5.7, 5.7], "600 K": [7.2, 7.2, 7.3, 7.7], "900 K": [9.7, 9.7, 9.8, 10]}, "seebeck_mass_in_electron_masses": {"300 K": [7.5, 7.5, 7.5, 7.1], "600 K": [6.0, 6.0, 6.0, 5.7], "900 K": [5.0, 5.0, 5.0, 4.8]}, "highest_power_factor_over_relaxation_time_1e10_W_per_m_K2_s": {"300 K": 14, "600 K": 18, "900 K": 17}, "doping_at_that_power_factor_per_cm3": {"300 K": 1e+21, "600 K": 1e+21, "900 K": 1e+21}, "seebeck_coefficient_at_that_power_factor_microvolt_per_K": {"300 K": 167, "600 K": 221, "900 K": 247}, "gap_of_these_bands_eV": 6.29}, "structure": {"cell": {"a": 5.4, "b": 7.033, "c": 5.453, "beta": 116.46}, "sites": [["Na", "2a", 0.1376, 0, 0.2572], ["Ca", "2a", 0.504, 0.2516, -0.007], ["H", "2a", 0.4603, 0.268, 0.4639], ["Si", "2a", 0.1566, 0.5116, 0.3737], ["O", "2a", 0.1755, 0.0024, 0.802], ["O", "2a", 0.2651, 0.5047, 0.7032], ["O", "2a", 0.2885, 0.6928, 0.2884], ["O", "2a", 0.2888, 0.315, 0.2948]], "relaxed_in": "r²SCAN", "starting_structure": "a measured one from the Crystallography Open Database"}, "ground_state": {"method": "r²SCAN", "program": "dft", "energy_above_hull_meV_per_atom": 0, "magnetic_order": "none"}, "notes_on_the_results": {"notes": ["The holes are so heavy that they may hop rather than move in bands, which the calculation assumes.", "The bands are r²SCAN's, corrected by a fit to HSE06's own levels at 54 k-points. Near the edges the fit misses a point that is left out of it by about 6 meV, on average.", "The bands have a gap of 6.29 eV, against a gap of 5.24 eV in r²SCAN with spin–orbit coupling.", "Within 0.3 eV of their top, the valence bands have maxima at Γ (one valley), at the zone-boundary point k = (0, 0.5, 0) (one valley, 0.03 eV lower), at the zone-boundary point k = (0.5, 0, 0) (one valley, 0.08 eV lower), at the zone-boundary point k = (0.5, 0, 0) (one valley, 0.17 eV lower) and further off at other points. Here k is in the reciprocal axes of the conventional cell. Valleys with a barrier of under 15 meV between them count as one.", "The highest power factor is sought among the dopings of 10¹⁷ to 10²¹ per cm³ that give the coefficient the carriers' own sign, and leave the Fermi level within 0.5 eV of the gap. At 300, 600 and 900 K it is still rising at one of those limits."]}, "run_times": {"this_property": ["r²SCAN+SOC single point with band energies, 4 runs (16 atoms, 48 k-points): from 14 s (bands at 10 k-points) to 33 s (bands at 92 k-points) on 16 vCPUs (AMD EPYC), summing to 1.7 min.", "Gaussian-process model of a hybrid's correction to the bands, 4 runs: 2 s each on 4 vCPUs (AMD EPYC), summing to 8 s.", "HSE06+SOC single point with band energies, 3 runs (16 atoms, 3×3×3 k-mesh, light settings): from 83 s (bands at 13 k-points) to 1.8 min (bands at 18 k-points) on 16 vCPUs (AMD EPYC), summing to 4.7 min.", "BoltzTraP2, band interpolation and Boltzmann transport (16 atoms, 20 bands, 178 irreducible k-points): 10 s on 4 vCPUs (AMD EPYC).", "BoltzTraP2, band interpolation and search for valleys (16 atoms, 20 bands, 178 irreducible k-points): 4 s on 4 vCPUs (AMD EPYC).", "Together these used 1.7 vCPU-hours."]}}